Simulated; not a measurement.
{"formula": "Y4ZrCu5", "space_group": "P4/mmm", "property": "magnetic ordering temperature, exchange couplings and magnons", "method": {"name": "r²SCAN linear response, with a classical Monte Carlo", "program": "The DFT code and UppASD 6.0.2"}, "notes": ["The spins are turned slightly, with all the electrons free to relax, and the energy is mapped on E = −Σ J e·e over pairs of unit vectors, so a positive J favours parallel spins.", "The Curie–Weiss temperature is much rougher than an ordering temperature, and can have the wrong sign where couplings compete.", "A coupling's neighbours are the number of such pairs that an atom of its first site has, on average."], "caution": "Some of these results are doubtful; see the notes after them.", "values": {"curie_temperature_K": 73, "mean_field_temperature_K": 98, "curie_weiss_temperature_K": 98, "model_keeps_the_order": true, "magnon_bandwidth_meV": 138, "mean_spins_with_what_they_induce_μB": {"Zr": 0.66}, "chief_couplings": [{"pair": "Zr–Zr", "distance_Å": 3.42, "neighbours": 4, "J_meV": 4.67}, {"pair": "Zr–Zr", "distance_Å": 4.83, "neighbours": 4, "J_meV": -0.7}, {"pair": "Zr–Zr", "distance_Å": 6.83, "neighbours": 4, "J_meV": 0.83}, {"pair": "Zr–Zr", "distance_Å": 7.64, "neighbours": 8, "J_meV": 0.46}, {"pair": "Zr–Zr", "distance_Å": 10.8, "neighbours": 8, "J_meV": 0.26}, {"pair": "Zr–Zr", "distance_Å": 17.17, "neighbours": 2, "J_meV": 0.72}, {"pair": "Zr–Zr", "distance_Å": 17.51, "neighbours": 8, "J_meV": 0.25}]}, "structure": {"cell": {"a": 3.417, "c": 17.169}, "sites": [["Y", "2g", 0, 0, 0.1941], ["Y", "2g", 0, 0, 0.398], ["Zr", "1a", 0, 0, 0], ["Cu", "1d", 0.5, 0.5, 0.5], ["Cu", "2h", 0.5, 0.5, 0.0828], ["Cu", "2h", 0.5, 0.5, 0.2964]], "relaxed_in": "r²SCAN", "starting_structure": "a calculated one from the Alexandria database"}, "ground_state": {"method": "r²SCAN", "program": "dft", "energy_above_hull_meV_per_atom": 39, "magnetic_order": "ferromagnetic", "kind_of_order_is_decided_in_this_method": false}, "notes_on_the_results": {"notes": ["In this calculation it is a metal.", "All of one atom's couplings add up to: Zr +25.4 meV. The model fades them out between 12 and 24 Å, and each sum is of the faded ones, though the chief couplings are given whole.", "In the model this order is stable against every small turn, so no spiral, canting or other order lies lower.", "Moments this small change their size as they turn, which the model leaves out, so the temperatures may be wrong by a factor of two or more.", "The magnons are from linear spin-wave theory without anisotropy, and the stiffness D of ħω = Dq² is 473 meV Å², the geometric mean of three principal values that run from 380 to 730. That is an exchange stiffness A of 0.62 pJ/m. But the long waves depend too much on distant couplings for that to be given as a value. The higher magnons would be broadened by the electrons' spin flips. The model holds these small moments at a fixed size, so its magnons may be far off.", "The response is on a k-mesh of 400 points, with a smearing of 0.1 eV.", "A metal's distant couplings converge slowly. In our test on 142 metals of up to 16 atoms, by the force theorem, a k-mesh 1.5 times as fine, with the couplings faded out by 36 Å, changed the mean-field temperature by a median 1%. It changed those stiffnesses and magnon speeds that we would give as values by a median 3%, and one in ten by over 14%, and it reversed the order's stability against small turns in 9 of the metals.", "The remaining notes are on the crystal's structure and ground state.", "The magnetic order is undecided, since the lowest states are too close to rank with confidence. DFT often gives a metal weak moments that the real one lacks, so this one's may not be real."]}, "run_times": {"this_property": ["r²SCAN single point (10 atoms, 72 k-points, spin-polarised, light settings): 12 s on 4 vCPUs (AMD EPYC).", "r²SCAN single point with exchange couplings (10 atoms, 400 k-points, spin-polarised): 7.6 min on 8 vCPUs (Intel Xeon).", "UppASD, classical Heisenberg Monte Carlo temperature scan with the model's ground state and spin waves (1 spin and 143 couplings per cell, supercells of some thousands of spins): 3.0 min on 2 vCPUs (AMD EPYC).", "Together these used 67 vCPU-minutes."]}}